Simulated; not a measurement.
{"formula": "SrIrZn2", "space_group": "R3m", "property": "optical response and colour of a metal", "method": {"name": "r²SCAN", "program": "dft", "known_error": "In our tests on 21 metals, its reflectance near 633 nm missed the measured one by 4 percentage points in the median, but by 19 to 28 in copper, TiN and AuAl₂, and in an earlier test by 38 in VN."}, "notes": ["The spectrum is that of independent particles, without local fields or spin–orbit coupling. The free electrons' damping isn't calculated, but taken as 0.1 eV. The transitions between bands are smeared by 0.1 eV, and their lifetimes, which would smooth peaks and dips, are left out.", "A reflectance is a flat surface's at normal incidence, and the colour is that of its mirror reflection in daylight. They and ε are means over polarisations. The film is free-standing and has that mean ε, and the sunlight is AM1.5G. The sphere is far smaller than the wavelength, and a value for a range is a mean over photon energy.", "The lowest plasmon is taken as the first energy at which ε₁ rises through zero with an ε₂ under 2, or under 5 if that zero is sharp. The strongest peak of energy loss can lie far higher. Over 8 eV ε₁ often grazes zero, so the plasmon can be many eV wide, and another zero could have counted. Its energy hasn't been tested against measurement."], "structure": {"cell": {"a": 4.355, "c": 16.134}, "sites": [["Sr", "3a", 0, 0, 0], ["Ir", "3a", 0, 0, 0.1901], ["Zn", "3a", 0, 0, 0.5215], ["Zn", "3a", 0, 0, 0.8128]], "relaxed_in": "r²SCAN", "starting_structure": "a calculated one from the Alexandria database"}, "values": {"unscreened_plasma_energy_of_free_electrons_eV": 4.15, "least_unscreened_plasma_energy_over_polarisations_eV": 2.62, "polarisation_of_plasmon_and_onset": "across c", "lowest_plasmon_eV": 11.46, "interband_onset_eV": null, "reflectance_percent": {"450 nm": 56, "550 nm": 54, "633 nm": 58, "650 nm": 58}, "permittivity_at_633_nm": {"ε1": -8.8, "ε2": 16}, "interband_ε2": {"0.5 eV": 38, "0.75 eV": 53, "1 eV": 16, "1.25 eV": 13, "1.5 eV": 22, "2 eV": 15, "3 eV": 7.6, "5 eV": 3.3}, "plasmonic_quality_−ε1/ε2_at_633_nm": 0.53, "colour_CIELAB": {"L*": 79, "a*": 2, "b*": -1, "C*": 2}, "sunlight_absorbed_by_an_opaque_piece_percent": 42, "daylight_through_a_10_nm_film_percent": 30, "width_of_hyperbolic_range_eV": 0.0, "absorption_of_a_small_sphere_in_water_um2_per_um3": {"400 to 700 nm": 17, "700 to 1350 nm": 7.3}, "mean_interband_ε2_from_800_to_2500_nm": 28}, "ground_state": {"method": "r²SCAN", "program": "dft", "energy_above_hull_meV_per_atom": 30, "magnetic_order": "none"}, "notes_on_the_results": {"notes": ["The free electrons' plasma energy is 4.15 eV (4.7 across c and 2.6 along c). The plasmon is given for light polarised across c, where the crystal conducts best. That polarisation's ε₁ first rises through zero at 1.35 eV, but with an ε₂ of 21 that is too damped to count as a plasmon. The lowest zero that is sharp, or has little loss, is the plasmon at 11.46 eV.", "Up to 8 eV, the mean ε₂ of the transitions between bands has local peaks of 22 at 1.6 eV and 5.0 at 7.6 eV. For light polarised across c, the ε₂ of the transitions between bands is already over 1 at 0.3 eV, the lowest energy that is looked at, so no onset is given. A clear window, in which it stays under 1 just above the plasmon, is looked for only where the plasmon lies under 5 eV.", "At 633 nm, by axis, ε is −15 + 21i across c and 3.7 + 7.8i along c. Depending on the polarisation, it reflects 70% across c and 32% along c, a contrast of 38 points.", "Between 0.5 and 5 eV, a small sphere of it in water absorbs with its most prominent peak at 3.88 eV, where its cross-section for each volume is 123 μm² per μm³ and ε is −3.5 + 2.6i for the polarisation that absorbs most. The sphere's plasmon needs ε₁ near −3.5 and a small ε₂.", "From 1.46 eV to 6.04 eV, ε₁ is negative for one polarisation and positive for another, and that is the widest of several such stretches. But to count as hyperbolic it has to be larger in size than ε₂ in both, and no such range is 0.05 eV wide. Within that stretch it comes nearest at 2.36 eV, where ε is −10 + 15i across c and 4.5 + 7.4i along c."]}, "run_times": {"this_property": ["r²SCAN single point with independent-particle optics (4 atoms, 700 k-points, 175-point k-mesh for the optics, 62 bands, k·p interpolation between the k-points): 22 s on 4 vCPUs (AMD EPYC)."]}}